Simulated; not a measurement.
{"formula": "RbMgZnCl5", "space_group": "C2/c", "property": "Bader charges", "method": {"name": "r²SCAN+rVV10, with Bader's analysis of the density", "program": "our DFT code", "known_error": "In our tests on over 100 crystals, our DFT code's and VASP's mean charges of an element differed by 0.01 e in the median, and by about 0.3 e at most, in perchlorates, where our DFT code's match a calculation with all the electrons."}, "notes": ["Sites are numbered by element in the order of the structure's list, and are given only where an element's atoms differ by 0.05 e or more.", "A Bader charge is not an oxidation state: in a salt it's usually smaller, and in an alloy it also counts how the atoms share the space.", "Our own script averages the atoms' charges, and gives any maximum of the density on a bond between two like atoms of a non-metal or metalloid to those atoms.", "The remaining notes are on the crystal's structure and ground state.", "The gap of a halide in r²SCAN+rVV10 is typically 25 to 35% too narrow, by our tests."], "structure": {"cell": {"a": 8.598, "b": 11.468, "c": 9.04, "beta": 111.7}, "sites": [["Rb", "4e", 0, 0.3462, 0.25], ["Mg", "4a", 0, 0, 0], ["Zn", "4e", 0, 0.6895, 0.25], ["Cl", "4e", 0, 0.0679, 0.25], ["Cl", "8f", 0.1097, 0.2008, 0.6047], ["Cl", "8f", 0.1929, 0.423, 0.9388]], "relaxed_in": "r²SCAN+rVV10", "starting_structure": "a calculated one from the Alexandria database"}, "values": {"mean_charges_e": {"Rb": 0.87, "Mg": 1.75, "Zn": 1.19, "Cl": -0.76}, "charges_of_unlike_sites_e": {"Cl1": -0.86, "Cl2": -0.74, "Cl3": -0.74}, "mean_basin_volumes_Å3": {"Rb": 26.9, "Mg": 5.6, "Zn": 12.6, "Cl": 32.3}}, "ground_state": {"method": "r²SCAN+rVV10", "program": "our DFT code", "energy_above_hull_meV_per_atom": 17, "magnetic_order": "none"}, "run_times": {"this_property": ["Our DFT code, r²SCAN+rVV10 single point with Bader charges (16 atoms, 100 k-points): 23 s on 16 vCPUs (Intel Xeon)."]}}